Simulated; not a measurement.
{"formula": "AmTiSi3O9", "space_group": "P-6c2", "property": "Bader charges", "method": {"name": "r²SCAN+U (U = 1.4 eV on Ti), with Bader's analysis of the density", "program": "our DFT code", "known_error": "In our tests on over 100 crystals, our DFT code's and VASP's mean charges of an element differed by 0.01 e in the median, and by about 0.3 e at most, in perchlorates, where our DFT code's match a calculation with all the electrons."}, "notes": ["Sites are numbered by element in the order of the structure's list, and are given only where an element's atoms differ by 0.05 e or more.", "A Bader charge is not an oxidation state: in a salt it's usually smaller, and in an alloy it also counts how the atoms share the space.", "Our own script averages the atoms' charges, and gives any maximum of the density on a bond between two like atoms of a non-metal or metalloid to those atoms.", "Electrons between the atoms, as in an electride, count as an atom's unless the density has a maximum there.", "The values leave out spin–orbit coupling.", "The remaining notes are on the crystal's structure and ground state.", "Nearly all the compounds of Am from which the hull is built are copies of like elements' compounds, so a missing competing phase is likelier than usual.", "A partly filled 5f shell has several states in r²SCAN, and a calculation can end in one that is up to 0.1 eV per atom above the lowest, with another gap and another ranking of the magnetic orders. In our tests against measurement, r²SCAN bound trivalent americium too weakly, by about 0.8 eV for each Am atom, and tetravalent by 0.4. So it can make americium divalent where it really isn't.", "The ground state's moments on americium are the spins alone, without the orbital moments that spin–orbit coupling brings. In trivalent americium, the usual kind, the orbital moment cancels the spin, so americium may really have no moment.", "r²SCAN puts the filled 5f levels of americium too high and the empty ones too low, which can close a gap, and then makes its magnetic order unreliable.", "r²SCAN+U can choose the wrong magnetic order, or give one to a crystal that really has none."], "caution": "The crystal's structure or ground state is in some doubt; see the notes after the results.", "structure": {"cell": {"a": 6.492, "c": 9.857}, "sites": [["Am", "2a", 0, 0, 0], ["Ti", "2c", "1/3", "2/3", 0], ["Si", "6k", 0.4343, 0.0439, 0.25], ["O", "6k", 0.4114, 0.2834, 0.25], ["O", "12l", 0.0958, 0.4016, 0.1124]], "relaxed_in": "r²SCAN+U (U = 1.4 eV on Ti)", "starting_structure": "a guess, made by putting other elements into another crystal's structure, with its cell estimated from like compounds, by learned potentials and a fit to DFT's volumes"}, "values": {"mean_charges_e": {"Am": 1.84, "Ti": 2.42, "Si": 3.33, "O": -1.58}, "charges_of_unlike_sites_e": {"O1": -1.7, "O2": -1.53}, "mean_basin_volumes_Å3": {"Am": 22.9, "Ti": 7.0, "Si": 2.8, "O": 15.5}}, "ground_state": {"method": "r²SCAN+U", "program": "our DFT code", "energy_above_hull_meV_per_atom": 39, "magnetic_order": "ferromagnetic", "kind_of_order_is_decided_in_this_method": false}, "notes_on_the_results": {"notes": ["The remaining notes are on the crystal's structure and ground state.", "The magnetic order is undecided, since the lowest states are too close to rank with confidence.", "The crystal comes out as a metal with its U, which suits insulators: a U favours moments, and an order of charges or orbitals that would open a gap can be missed.", "Spin–orbit coupling takes the ground state's density of states at the Fermi level from 0.32 to 0.46 per eV per atom."]}, "run_times": {"this_property": ["Our DFT code, r²SCAN+U single point with Bader charges (28 atoms, 320 k-points, spin-polarised): 2.2 min on 16 vCPUs (Intel Xeon)."]}}